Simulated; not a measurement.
{"material": "amorphous Al₇₁Hf₂₉ oxide", "nominal_atomic_percent": {"Al": 26.84, "Hf": 10.96, "O": 62.19}, "how_its_cells_were_made": "The learned potential PET-MAD-S 1.6 cooled 6 melts of about 100 atoms (starting temperature 3500 to 4500 K) at 78 to 99 K/ps, with its pressure corrected to DFT's, to 45% of their starting temperature, and then to 300 K in a few ps. VASP, in r²SCAN+rVV10 without spin, then relaxed each glass's atoms and volume at 0 K. Springs kept the hot anions from pairing. So fast a quench leaves more disorder than a real glass has, and the composition may really crystallise or unmix.", "cell": "Number 6 of 6. One cell's values scatter about the glass's.", "atoms_in_the_cell": {"Al": 28, "Hf": 11, "O": 64}, "structure": {"method": "A learned potential's quench, last relaxed in r²SCAN+rVV10 by our DFT code.", "cubic_cell_side_angstrom": 10.385, "positions_angstrom": {"Al": [[0.86, 8.62, 2.65], [9.15, 6.18, 5.18], [7.49, 6.8, 7.37], [4.94, 5.87, 5.6], [7.76, 9.19, 5.67], [9.79, 7.61, 10.1], [7.0, 6.89, 0.29], [2.29, 7.64, 9.51], [1.94, 2.36, 5.25], [6.64, 7.4, 3.65], [10.14, 0.56, 4.5], [1.43, 10.01, 0.33], [1.58, 6.71, 4.37], [8.45, 9.35, 2.27], [4.6, 5.81, 8.58], [6.84, 4.08, 6.88], [9.6, 3.25, 3.64], [2.68, 9.67, 5.29], [6.16, 3.93, 3.59], [5.55, 9.5, 1.01], [7.48, 9.26, 8.8], [4.17, 2.77, 7.74], [9.02, 4.87, 9.48], [2.92, 10.24, 7.96], [3.54, 10.0, 2.44], [7.3, 1.42, 7.08], [6.59, 3.77, 10.32], [3.21, 4.65, 3.8]], "Hf": [[4.03, 2.6, 0.8], [10.34, 8.53, 7.13], [9.03, 5.66, 2.2], [4.25, 6.36, 1.65], [7.31, 1.73, 2.24], [9.08, 1.38, 9.82], [1.2, 2.68, 8.93], [1.83, 5.47, 7.45], [5.03, 1.11, 5.3], [9.72, 3.6, 6.57], [1.53, 4.72, 0.94]], "O": [[1.49, 3.49, 6.79], [8.91, 0.19, 0.98], [6.79, 0.29, 5.85], [7.92, 3.85, 3.07], [9.91, 2.02, 7.88], [8.15, 6.7, 9.09], [0.1, 6.98, 3.23], [9.96, 9.62, 3.25], [3.59, 2.29, 6.02], [7.55, 0.62, 8.6], [0.75, 7.33, 8.69], [5.85, 5.98, 7.32], [4.86, 5.18, 3.37], [5.94, 2.13, 3.81], [5.36, 6.02, 10.17], [5.5, 7.34, 4.92], [6.21, 7.02, 1.96], [0.71, 6.75, 6.0], [1.57, 0.6, 4.9], [7.96, 2.77, 6.21], [10.18, 4.91, 8.03], [1.7, 9.4, 6.94], [5.81, 3.33, 1.67], [3.52, 4.45, 1.39], [3.26, 6.9, 8.22], [3.99, 10.31, 4.07], [0.01, 4.15, 2.28], [2.04, 2.69, 0.53], [6.75, 10.16, 2.06], [6.96, 8.54, 7.31], [1.89, 10.11, 2.01], [9.95, 4.69, 4.76], [0.64, 8.47, 0.73], [3.08, 5.67, 5.38], [9.27, 9.0, 8.88], [8.96, 1.55, 3.36], [7.45, 4.05, 8.68], [7.55, 2.32, 0.36], [9.91, 3.31, 10.09], [0.07, 2.36, 5.0], [10.15, 5.89, 0.32], [9.4, 10.03, 5.93], [8.53, 7.73, 1.19], [4.99, 3.11, 9.56], [2.07, 8.41, 4.13], [8.16, 5.32, 6.5], [6.41, 8.67, 10.09], [2.69, 9.38, 9.53], [8.73, 7.62, 6.12], [4.44, 0.6, 1.19], [0.69, 0.81, 9.74], [2.37, 5.92, 2.93], [3.83, 4.5, 7.68], [5.79, 2.35, 7.17], [2.61, 6.63, 0.49], [3.0, 1.58, 8.47], [3.99, 10.07, 6.57], [7.6, 8.84, 3.92], [4.24, 8.53, 1.75], [7.72, 5.13, 0.61], [1.9, 4.6, 9.31], [7.97, 6.26, 3.84], [2.51, 3.12, 3.78], [5.89, 4.37, 5.37]]}}, "density": {"method": "The volume that VASP's r²SCAN+rVV10 gave after the learned potential's quench.", "known_error": "It was 4% from the measured density (root mean square) in 45 oxide glasses and dense films.", "g_per_cm3": 5.55}, "thermal_conductivity": {"method": "Calculated by the harmonic theory of Allen and Feldman, in r²SCAN+rVV10 without spin, by our plane-wave PAW DFT code. That relaxed the cell's atoms again at its volume, to 0.003 eV/Å, and found its force constants by perturbation theory, at 500 eV and Γ. They were interpolated to 4×4×4 wavevectors, with the long-ranged forces of the Born charges. A mode's diffusivity sums its couplings to the others by the heat flux, and we gave that sum's delta function a Gaussian's standard deviation of 1.4 meV, which is four spacings of the lower half of the modes. The modes have Bose–Einstein statistics, and the structure is frozen at every temperature. Anharmonicity, the long free paths of sound waves, any electrons' heat and a film's interfaces are left out.", "known_error": "It usually reads low, and it failed its check on films. For about 55 bulk oxide glasses at room temperature, it gave a median 0.8 of the measured value, and 0.65 to 1.1 for eight in ten. About a quarter of those were measured as diffusivities, which we multiplied by our own heat capacities. For 19 oxide and nitride films the median was 0.8 too, but that range was 0.5 to 1.6, and it predicted the changes between one laboratory's films no better than assuming none. In–Zn and In–Ga–Zn oxides read 0.45 to 0.75, and no oxide of Hf or Zr could be checked. Other temperatures are nearly unchecked, and the cold values can be much lower still, as Si₃N₄'s was at 100 K.", "cautions": ["Some of these results are doubtful; see the notes after them."], "at_300_k_w_per_m_k": 1.12, "along_x_y_and_z_at_300_k_w_per_m_k": [1.1, 1.09, 1.16], "by_temperature_w_per_m_k": {"100 K": 0.441, "150 K": 0.673, "200 K": 0.863, "250 K": 1.01, "300 K": 1.12, "400 K": 1.26, "500 K": 1.34, "600 K": 1.39}, "notes_on_the_results": {"cautions": ["In this cell, some interpolated modes away from Γ are imaginary, and are left out.", "In this cell, halving or doubling the Gaussian changes the value at 300 K by 11%.", "In this cell, halving or doubling the Gaussian changes the value at 100 K by 29%."]}}, "dielectric_response": {"method": "Perturbation theory in r²SCAN+rVV10 by our DFT code, on a shifted 2×2×2 mesh, with the ions' part from the harmonic modes at Γ. One soft mode can dominate that part in a cell.", "known_error": "These weren't themselves checked against measurements. In 356 oxide cells both constants were a median 2% above those of a method in VASP, whose static constant erred by about 25% against measured oxides. That one was 1.6 to 1.8 times too high for five of nine films with much La or Zr, and only 0.4 to 0.6 of the four highest measured constants, those of Nb₂O₅, SrTa₂O₆, LaLuO₃ and a bismuth borate.", "electronic_dielectric_constant": 3.39, "static_dielectric_constant": 20.9, "mean_born_charges_e": {"Al": 2.91, "Hf": 4.59, "O": -2.06}}, "run_times": ["r²SCAN+rVV10 relaxation, perturbation theory with a field and Allen–Feldman sums in our DFT code (103 atoms): 303 s on 16 vCPUs (AMD EPYC)."]}